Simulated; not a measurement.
{"step": "CCCCC* → CCCC* + C*", "face": "PtSi(011)", "about": "Part of a survey of atoms and small clusters of C, B, Si and P, some with N or O, which a precursor or co-reactant might leave in the thermal atomic layer deposition of PtSi on itself. The slab was cut from the crystal at rev-vdW-DF2's lattice (a = 5.657, b = 3.626, c = 5.967 Å), and is 8.2 Å thick, with its lowest 50% of atoms held and Si outermost. In rev-vdW-DF2 it had the lowest surface energy of 37 endings of 9 low-index faces that aren't polar, each in its smallest cell, at chemical potentials midway between those of the film's equilibria with its two neighbouring solids. In rev-vdW-DF2's tests of this slab with Cl, CO and an adatom, a finer k-mesh than the energies' moved an energy of adsorption by up to 0.02 eV (1.4%), and more held layers by 0.11 eV (9.7%), where the percentages are of those energies' mean size.", "method": "Plane-wave PAW DFT in our DFT code. rev-vdW-DF2 made the structures and vibrations, from starts that learned potentials proposed, and r²SCAN+rVV10, optB88-vdW and RPBE are single points on those structures. optB88-vdW is close kin to rev-vdW-DF2, so their agreement shows little, and RPBE has no dispersion, so it binds large fragments too weakly. A star marks what is adsorbed. Each fragment is alone in its cell on a clean face, where a film that grows is crowded and rough. Energies are electronic, with no zero-point energy unless they say so. The slab is Pt48Si48, with its lowest 48 atoms held, in a cell of 1.58 nm² by 25 Å, with a dipole correction. Its k-mesh is 2×2 shifted for structures and 2×2 shifted for energies, which are extrapolated from a Gaussian smearing of 0.2 eV. Each energy had a search for lower electronic states. rev-vdW-DF2's also tested for a magnet, and the other methods have spin only where it found one. Wavenumbers are with the slab held still, so by the reduced mass the stretch of a bond to one of its atoms is too low, by up to about half where that atom is much the lighter. Reactants and products are each at their lowest found, and apart, from runs that aren't among those timed here. Atoms count as bonded within 1.22 times the sum of their covalent radii plus 0.1 Å, and hollows of different stacking aren't told apart.", "search": "The learned potential PET-MAD began 18 scans and 40 guesses with the bonds half made, and refined the lowest, which it also tried at 24 other places. Another learned potential climbed from 32 copies of the lowest tops. DFT tried 2 of the lowest paths, and a lower one may exist. Moves between sites and conformers are taken to be faster than the step. One calculator jumped between all these structures, which is the likely cause of any warning on its trajectory's energy.", "known_errors": ["Against 15 barriers of small molecules on Ru, Rh, Ir and NiAl, derived from measurements (three are those of functionals that match molecular beams, one of them RPBE), the mean absolute error was 0.41 eV (46% of the mean size) in rev-vdW-DF2, 0.50 (55%) in r²SCAN+rVV10, 0.35 (39%) in optB88-vdW and 0.16 (18%) in RPBE. On average rev-vdW-DF2 put the 7 from the gas 0.56 eV (77%) too low, the 5 splittings on the surface 0.29 eV (31%) too low and the 3 recombinations 0.28 eV (22%) too high. In rev-vdW-DF2, 29 differences between them of over 0.2 eV (0.87 on average) were 58% off, and 86% had the right sign. So rev-vdW-DF2 missed our pass mark (0.2 eV and 25%, with differences under 50% off and 85% right in sign). RPBE met it. Trends between faces are barely tested. No measured case had a halogen, a precursor or a large ligand, or was on Mo or a silicide.", "No measured case had B, Si, P, a bare cluster or a C–C scission, and the error in an energy of formation grows with each atom.", "A random 162 steps were searched again on PET-MAD alone, about three times as hard and from another seed. In rev-vdW-DF2 its top was over 0.1 eV lower (about 14% of a typical barrier) in 24, and that much higher in 11. Only 10 of the lower ones were converged saddles that lead to the products, and those were at most 0.5 eV lower.", "As a test of the program alone, VASP made r²SCAN+rVV10 single points on the same structures for 1099 steps of smaller fragments without spin. Its barriers differed from our DFT code's by a mean 0.004 eV (0.6% of their mean size), and by at most 0.03."], "outcome": "The top is a saddle that was converged on DFT's forces, with a negative curvature along its mode. DFT relaxations from its two sides gave the structures before and after it. Those could stop at 0.05 eV/Å, so either may be a shelf and no true minimum.", "top_above_the_reactants_eV": {"rev-vdW-DF2": 2.25, "r²SCAN+rVV10": 2.34, "optB88-vdW": 2.28, "RPBE": 2.35, "range": "0.10 eV, 4% of their mean size (0.09 eV without RPBE)"}, "reaction_energy_eV": {"rev-vdW-DF2": 0.98, "r²SCAN+rVV10": 0.95, "optB88-vdW": 0.96, "RPBE": 1.03, "range": "0.08 eV, 8% of their mean size (0.03 eV without RPBE)", "signs": "agree"}, "rates": {"about": "By transition-state theory, at kT/h over the highest in free energy of the top and the two sides, with no tunnelling, diffusion or count of equivalent paths. Where two fragments meet, a constant is per site, and is to be multiplied by both coverages. The adsorbate's atoms vibrate harmonically on a rigid slab, with imaginary modes and those under 50 cm⁻¹ raised to that, which understates the entropy of what is loosely bound.", "°C": [200, 300, 400], "forward": {"rev-vdW-DF2_zero_point_change_to_the_top_eV": -0.07, "rev-vdW-DF2_prefactor_over_the_top_at_300_°C_per_s": "5.2e+12", "log10_rate_constant_per_s": {"rev-vdW-DF2": [-10.6, -6.5, -3.6], "r²SCAN+rVV10": [-11.6, -7.3, -4.3], "optB88-vdW": [-11.0, -6.8, -3.9], "RPBE": [-11.7, -7.4, -4.3], "range": [1.1, 0.9, 0.7], "range_without_RPBE": [1.0, 0.8, 0.7]}}, "backward": {"rev-vdW-DF2_zero_point_change_to_the_top_eV": -0.04, "rev-vdW-DF2_prefactor_over_the_top_at_300_°C_per_s": "4.9e+12", "log10_rate_constant_per_s": {"rev-vdW-DF2": [-0.5, 1.8, 3.5], "r²SCAN+rVV10": [-1.8, 0.7, 2.5], "optB88-vdW": [-1.1, 1.3, 3.1], "RPBE": [-1.0, 1.4, 3.1], "range": [1.3, 1.1, 1.0], "range_without_RPBE": [1.3, 1.1, 1.0]}}}, "in_rev-vdW-DF2": {"apart": {"CCCCC*": "C to 1 Si (×3)", "C*": "C to 2 Pt and 2 Si", "CCCC*": "C to 1 Si (×2)"}, "along_the_path": {"before": {"eV_against_the_top_on_the_structures_mesh": -1.05, "parting_C1–C2_Å": 1.4, "bonded": "C to 1 Pt and 1 Si (×2); C to 1 Si"}, "top": {"eV_against_the_top_on_the_structures_mesh": 0.0, "parting_C1–C2_Å": 1.95, "bonded": "C to 2 Pt and 2 Si; C to 1 Si (×2)"}, "after": {"eV_against_the_top_on_the_structures_mesh": -0.67, "parting_C1–C2_Å": 2.77, "bonded": "C to 2 Pt and 2 Si; C to 1 Si (×2)"}}, "at_the_top": {"bonds_to_the_slab_Å": {"C1–Si(s)": [1.82, 1.96], "C1–Pt(s)": [2.25, 2.27], "C2–Si(s)": [1.84], "C5–Si(s)": [1.81]}, "own_bonds_Å": {"C2–C3": 1.28, "C3–C4": 1.33, "C4–C5": 1.26}, "bader_charge_e": -2.86, "bader_charges_e": {"C1": -1.35, "C2": -0.57, "C3": -0.07, "C4": -0.17, "C5": -0.69}, "work_function_eV": {"clean": 5.07, "with_it": 5.12}, "d_band_centre_of_the_bonded_atoms_when_clean_eV": -3.4, "largest_move_of_a_slab_atom_Å": 0.14, "wavenumbers_cm-1": "381i 126 146 225 273 311 374 395 435 462 511 681 1097 1793 1888", "structure_Å": "C1 0.00 0.00 0.57; C2 0.41 -1.62 1.57; C3 1.62 -1.72 1.96; C4 2.93 -1.55 1.84; C5 4.09 -1.44 1.36; Pt(s) 1.23 -0.54 -1.24; Pt(s) -1.56 0.35 -1.04; Si(s) 0.55 1.63 -0.04; Si(s) -0.70 -1.77 0.11; Si(s) 5.27 -1.40 -0.01"}}, "run_times": ["a search for a fragment's poses with the learned potential PET-MAD (101 atoms): 559 s on 16 vCPUs (AMD EPYC).", "a search for a step's saddles with the learned potential PET-MAD (101 atoms): 1,607 s on 16 vCPUs (AMD EPYC).", "rev-vdW-DF2 search for a saddle and its ends in our DFT code, with the learned potential PET-MAD choosing the steps (101 atoms): 2,971 s on 16 vCPUs (Intel Xeon).", "rev-vdW-DF2 relaxation of a slab in our DFT code (96 atoms): 43 s on 16 vCPUs (AMD EPYC).", "rev-vdW-DF2 single point on a slab in our DFT code, with a search for lower electronic states, 3 runs (96 to 101 atoms): 25 to 898 s each on 16 vCPUs (AMD EPYC, Intel Xeon).", "r²SCAN+rVV10 single point on a slab in our DFT code, with a search for lower electronic states, 2 runs (96 to 101 atoms): 137 to 282 s each on 16 vCPUs (AMD EPYC).", "optB88-vdW single point on a slab in our DFT code, with a search for lower electronic states, 2 runs (96 to 101 atoms): 42 to 54 s each on 16 vCPUs (AMD EPYC).", "RPBE single point on a slab in our DFT code, with a search for lower electronic states, 2 runs (96 to 101 atoms): 25 to 39 s each on 16 vCPUs (AMD EPYC, Intel Xeon).", "searches for saddles and their ends with a learned potential, and not DFT (101 atoms): 17 s on one shared H100.", "rev-vdW-DF2 force constants of an adsorbate by finite differences in our DFT code (101 atoms): 709 s on 16 vCPUs (AMD EPYC)."]}